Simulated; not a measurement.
{"conductor": "Al (fcc)", "boundary": "Σ31 (7-32)[11-2] symmetric tilt boundary", "disorientation_deg": 52.2, "series": ["The resistance of grain boundaries in Al (fcc): symmetric tilt about [11-2]", "The resistance of the Σ31 (7-32)[11-2] symmetric tilt boundary in cubic conductors"], "method": "Landauer transmission at zero bias between two semi-infinite perfect crystals, from plane-wave PAW DFT in our DFT code, in r²SCAN, PBEsol and LAK (the meta-GGA of Lebeda, Aschebrock and Kümmel), all on one structure. The junction's potential comes from a slab of 197 atoms, with about 15 Å or more of each crystal, k-points that span 38 Å or more, a Gaussian smearing of 0.1 eV and no search for lower electronic states. Each crystal's potential comes from a bulk run of its own. The plane waves fade out smoothly around 300 eV in r²SCAN, 300 eV in PBEsol and 570 eV in LAK. The conductance per area, G, is averaged over the electrons' energies at 300 K, with the atoms at rest, and is summed over 655 inequivalent k-points in r²SCAN, which the program refined. With G₁ and G₂ the perfect crystals' ballistic conductances, the specific resistance is 1/G − (1/G₁ + 1/G₂)/2, a formula that takes the arriving electrons' directions to be randomised. 1 fΩ m² is 10⁻¹⁵ Ω m². In r²SCAN, PBEsol and LAK we left out the program's second self-consistent run, at 300 K and on refined k-points.", "structure_found_by": "The clean boundary is flat, ordered and at 0 K. 1,002 trials on interatomic potentials, ranked by the learned potential PET-MAD, proposed its forms. r²SCAN relaxed the best in a periodic bicrystal, whose boundaries are about 14 Å apart, and this is the lowest that ended soundly, or the simplest that ties with it. It was then set between two perfect crystals at r²SCAN's lattice, which were held at the offset of that bicrystal's grains, and r²SCAN relaxed the 20 Å between them again, in a slab with about 7 Å or more of each.", "tests": "On 15 ordered grain boundaries in 11 conductors, 25 Å of each crystal in the slab changed the resistance by at most 0.5%. Relaxing a region about 10 Å thicker around each of those boundaries changed its resistance by at most 2%. As a second code, SIESTA with TBtrans repeated 200 of our smaller ordered boundaries in PBEsol, on the same structures and by the same formula. Of those, 95 had a guest, and 183 were drawn at random. It gave no result on 2 more. Our DFT code's whole resistance differed from SIESTA's by a median 1.3%, and by at most 20%.", "lab_check": "This method missed its lab check. As a share of what measured polycrystals show for each boundary crossed, which is itself uncertain by up to twofold, the median resistance of clean coincidence boundaries was about 90% in Al, 20% in Cu and 20% in Ni. Against less certain measurements it was about 50% in Au and 80% in Mo. Aluminium's coherent twin resisted 9 times as much as in its one measurement, in each of two programs. Earlier studies by this method missed too, as real boundaries in bulk metals resisted more than the calculated ones.", "results": {"r²SCAN": {"specific_resistance_fOhm_m2": 0.302, "conductance_per_fOhm_m2": 0.9985, "perfect_crystal's_ballistic_conductance_per_fOhm_m2": 1.43, "percent_of_channels_reflected": 30.2, "program's_estimate_of_the_k_sum's_error_in_the_conductance_percent": 0.5}, "PBEsol": {"specific_resistance_fOhm_m2": 0.268, "conductance_per_fOhm_m2": 1.074, "perfect_crystal's_ballistic_conductance_per_fOhm_m2": 1.51, "percent_of_channels_reflected": 28.8, "program's_estimate_of_the_k_sum's_error_in_the_conductance_percent": 0.6}, "LAK": {"specific_resistance_fOhm_m2": 0.312, "conductance_per_fOhm_m2": 0.9754, "perfect_crystal's_ballistic_conductance_per_fOhm_m2": 1.4, "percent_of_channels_reflected": 30.5, "program's_estimate_of_the_k_sum's_error_in_the_conductance_percent": 0.6}}, "range_across_methods_as_percent_of_their_mean": 15.1, "resistivity_that_one_such_boundary_across_a_line_every_10_nm_would_add_uOhm_cm": {"r²SCAN": 3.02, "PBEsol": 2.68, "LAK": 3.12}, "copper_calculated_likewise": {"boundary": "Σ31 (7-32)[11-2] symmetric tilt boundary", "specific_resistance_fOhm_m2": {"r²SCAN": 0.0937, "PBEsol": 0.0933, "LAK": 0.0968}, "this_boundary's_over_that": {"r²SCAN": 3.2, "PBEsol": 2.9, "LAK": 3.2}}, "the_boundary": {"about": "In r²SCAN, for the clean boundary in the periodic bicrystal. A bond joins atoms within 3.41 Å. An atom is disturbed if its neighbours lie, as a root mean square, over a tenth of the shortest bond from their places in either grain.", "lattice_constants_A": [3.995, 3.995, 3.995], "energy_J_m2": 0.572, "excess_volume_A3_per_A2": 0.3, "repeat's_area_A2": 62.8, "the_boundary's_plane_is": "a mirror", "disturbed_atoms_per_nm2": 23.9, "net_bonds_missing_per_nm2": 11.1, "shortest_distances_A": {"bicrystal": {"Al–Al": 2.54}, "bulk": {"Al–Al": 2.82}}}, "its_electrons": {"method": "r²SCAN", "percent_reflected_at_0.15_eV_below_the_Fermi_level_at_it_and_0.15_eV_above": [29, 30, 30]}, "structure": {"repeat_in_the_plane_A": [[4.8924, 0.0, 0.0], [-1.6308, 12.841, 0.0]], "lower_crystal": {"fills_the_heights_below_A": 3.827, "vectors_A": [[-4.8924, 0.0, 0.0], [1.6308, -12.841, 0.0], [0.8154, -2.6925, 0.2537]], "atoms_A": [["Al", 0.0, 0.0, 6.998]]}, "atoms_between_A": [["Al", 3.252, 6.626, 3.961], ["Al", 4.061, 3.943, 4.21], ["Al", -0.01, 1.239, 4.457], ["Al", -0.824, 11.374, 4.72], ["Al", -0.011, 8.681, 4.977], ["Al", 0.794, 6.001, 5.23], ["Al", 1.608, 3.32, 5.456], ["Al", 2.43, 0.611, 5.709], ["Al", 1.618, 10.742, 5.979], ["Al", 2.426, 8.052, 6.245], ["Al", 3.229, 5.385, 6.505], ["Al", 4.048, 2.706, 6.715], ["Al", -0.017, -0.018, 6.974], ["Al", -0.827, 10.109, 7.247], ["Al", -0.032, 7.425, 7.534], ["Al", 0.78, 4.773, 7.768], ["Al", 1.6, 2.087, 7.945], ["Al", 0.805, 12.176, 8.23], ["Al", 1.62, 9.457, 8.523], ["Al", 2.4, 6.816, 8.86], ["Al", 3.222, 4.165, 9.04], ["Al", 4.039, 1.471, 9.191], ["Al", 3.264, 11.546, 9.488], ["Al", -0.837, 8.831, 9.822], ["Al", -0.045, 6.215, 10.146], ["Al", 0.778, 3.549, 10.272], ["Al", 1.592, 0.852, 10.386], ["Al", 0.842, 10.867, 10.746], ["Al", 1.55, 8.25, 11.299], ["Al", 2.403, 5.603, 11.461], ["Al", 3.216, 2.915, 11.541], ["Al", 4.016, 0.209, 11.626], ["Al", 3.286, 10.221, 12.041], ["Al", -0.882, 7.622, 12.593], ["Al", -0.036, 4.936, 12.646], ["Al", 0.77, 2.231, 12.679], ["Al", -0.073, 12.373, 12.726], ["Al", 3.22, 1.566, 13.996], ["Al", 2.361, 11.766, 13.996], ["Al", 2.422, 4.263, 13.996], ["Al", 1.573, 6.998, 13.996], ["Al", 0.536, 9.697, 13.996], ["Al", -0.073, 12.373, 15.266], ["Al", 0.77, 2.231, 15.313], ["Al", -0.036, 4.936, 15.345], ["Al", -0.882, 7.622, 15.398], ["Al", 3.286, 10.221, 15.951], ["Al", 4.016, 0.209, 16.366], ["Al", 3.216, 2.915, 16.451], ["Al", 2.403, 5.603, 16.531], ["Al", 1.55, 8.25, 16.693], ["Al", 0.842, 10.867, 17.245], ["Al", 1.592, 0.852, 17.606], ["Al", 0.778, 3.549, 17.72], ["Al", -0.045, 6.215, 17.845], ["Al", -0.837, 8.831, 18.17], ["Al", 3.264, 11.546, 18.503], ["Al", 4.039, 1.471, 18.8], ["Al", 3.222, 4.165, 18.952], ["Al", 2.4, 6.816, 19.132], ["Al", 1.62, 9.457, 19.469], ["Al", 0.805, 12.176, 19.762], ["Al", 1.6, 2.087, 20.047], ["Al", 0.78, 4.773, 20.224], ["Al", -0.032, 7.425, 20.458], ["Al", -0.827, 10.109, 20.744], ["Al", -0.017, -0.018, 21.018], ["Al", 4.048, 2.706, 21.277], ["Al", 3.229, 5.385, 21.487], ["Al", 2.426, 8.052, 21.746], ["Al", 1.618, 10.742, 22.013], ["Al", 2.43, 0.611, 22.283], ["Al", 1.608, 3.32, 22.536], ["Al", 0.794, 6.001, 22.761], ["Al", -0.011, 8.681, 23.015], ["Al", -0.824, 11.374, 23.272], ["Al", -0.01, 1.239, 23.535], ["Al", 4.061, 3.943, 23.782], ["Al", 3.252, 6.626, 24.03]], "upper_crystal": {"fills_the_heights_above_A": 24.165, "vectors_A": [[4.8924, 0.0, 0.0], [-1.6308, 12.841, 0.0], [-0.8154, 2.6925, 0.2537]], "atoms_A": [["Al", 0.0, 0.0, 20.994]]}}, "run_times": ["r²SCAN relaxation between two leads, in our DFT code (135 atoms): 19 s on one H100.", "r²SCAN transmission in our DFT code (197 atoms): 100 s on one H100.", "PBEsol transmission in our DFT code (197 atoms): 94 s on one H100.", "LAK transmission in our DFT code (197 atoms): 154 s on one H100."]}